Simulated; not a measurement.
{"subject": "Diffusion of one Pb adatom on monolayer 1T-HfSe₂", "series": ["Adatoms on monolayer 1T-HfSe₂, in which the adatom changes", "Pb adatoms on free-standing monolayers, in which the monolayer changes"], "substrate": "The cell has Hf₁₆Se₃₂ and one adatom, in 15.02 × 15.02 Å at 60°, and is 18.6 Å high. The sheet is free-standing, with no atom held, and its unstrained r²SCAN+rVV10 lattice constant is 3.755 Å. The clean slab was relaxed in each semilocal method, also from one random shake, which found nothing lower by over 0.02 eV.", "method": {"r²SCAN+rVV10": "Plane-wave PAW in the DFT code, with a cutoff of 450 eV (the middle of a smooth one), 2 × 2 k-points centred on Γ, Gaussian smearing of 0.01 eV extrapolated to zero, and a dipole correction. Spin is collinear, with a free moment. Each site and saddle is converged to 0.03 eV/Å on DFT's own forces, and each saddle's DFT curvature along its path is negative or nearly zero, unless a doubt says otherwise. Forces had an SCF tolerance of 1e-6 eV an atom, which is looser than the default. Each energy had the default, and the program's search for lower electronic states.", "rev-vdW-DF2": "Converged in the same way at its own lattice constant (-0.1%), with a cutoff of 420 eV. r²SCAN+rVV10's points didn't give its barriers, so it had a search of its own, from those paths.", "PBEsol": "Converged in the same way at its own lattice constant (-1.2%), with a cutoff of 420 eV. r²SCAN+rVV10's points didn't give its barriers, so it had a search of its own, from those paths.", "HSE06+D3(BJ)": "Single points on r²SCAN+rVV10's structures, at 420 eV, with the search for lower electronic states. D3 has its published weights, under which its coefficients can jump along a path, so the barriers are HSE06's without it. Only each route's highest saddle was repeated.", "search": "The learned potential PET-MAD-S v1.6.0 and then PET-OMat-S v1.0.0, corrected to this case's 124 r²SCAN+rVV10 points, proposed the structures. From 8 unlike places it found 4 sites and traced 4 paths between sites. Exchange with the surface's atoms isn't covered. Every energy here is DFT's, but which sites a saddle joins, and the stability of each point in other directions, rest on that corrected potential.", "left_out": "The energies have no zero-point or thermal part, and no spin–orbit coupling. The cell is neutral, and the surface has no defects but those named."}, "known_errors": ["Against 87 measured barriers on flat faces, mostly of metals, r²SCAN+rVV10's median error is 26% (0.08 eV), more often too high than too low, which misses our mark of 20%. Between cases that share an adatom or a substrate and differ by over 0.1 eV, it has the right order in 169 of 186 pairs, with a mean error of 47% of the mean difference. The measurements have errors too, and those of different laboratories sometimes differ severalfold. Only 9 of them aren't on metals (Ge(001), Si(001), TiO2(110), graphene), and there the median error is 31% (0.09 eV), or 26% in PBEsol.", "Against 26 measured adsorption energies of metal atoms, nearly all on metals, r²SCAN+rVV10's median error is 26% (0.53 eV; always guessing the measured median gives 15%), and it binds too strongly in 21. That misses our mark of 10%.", "A harder search from other starts, begun on another potential, was made for 10 random cases of this sort. It changed 1 of 8 barriers by over 0.03 eV (+0.03 eV), and 1 more had a value in only one of the searches. Rearranged structures are only met by chance, and it met one over 0.1 eV below the usual search's lowest in none of those cases. In one its lowest site was 0.4 eV (15%) higher.", "In 5 random cases on sheets, a wider cell changed barriers by a mean of 0.01 eV (2% of their mean size) and at most 0.02 eV, and adsorption energies by a mean of 0.03 eV (1% of their mean size) and at most 0.08 eV. In 1 case the larger cell gave no barrier."], "meanings": "An adsorption energy is from the clean slab and the free atom, and is negative where the atom binds. A barrier for hopping is the highest saddle on the lowest route that was found from the adatom's lowest site to a copy of it, less that site's energy. A structure counts as rearranged, and not as a site, if an atom of the slab has left its place, or if the adatom lies over 2 Å below where it would touch the slab from above (by covalent radii).", "doubts": ["Some of these results are doubtful; see the notes after them."], "energies_eV": {"barrier for hopping, in the easiest direction": {"rev-vdW-DF2": 0.413, "PBEsol": 0.459}, "adsorption energy": {"r²SCAN+rVV10": -1.9, "rev-vdW-DF2": -2.245, "PBEsol": -2.578, "HSE06+D3(BJ)": -1.991}}, "not_found": ["r²SCAN+rVV10 has no barrier for hopping in the easiest direction, as it didn't converge on a saddle at the top of the path."], "agreement_between_methods": ["The barrier for hopping spans 0.046 eV among these 2 methods, or 11% of their mean size.", "The adsorption energy spans 0.678 eV among these 4 methods, or 31% of their mean size.", "They agree on the sign of each energy that more than one of them gives."], "rates_per_second": {"about": "At 25, 100, 250 and 400 °C, for crossing one copy of that saddle from the site that its barrier counts from, by transition-state theory with no tunnelling or recrossing. The prefactors haven't been checked against measurements, and an error of 0.1 eV in a barrier changes a rate 49-fold at 25 °C and 5.6-fold at 400 °C.", "hopping, in the easiest direction": {"prefactor": "6.2e12, 7.8e12, 1.1e13, 1.4e13 (assumed to be kT/h, so these rates may be tenfold off or more)", "rev-vdW-DF2": "6.5e5, 2.1e7, 1.1e9, 1.1e10", "PBEsol": "1.1e5, 4.9e6, 4.1e8, 5.1e9", "fastest_over_slowest": "6, 4.2, 2.8, 2.2"}}, "sites_and_saddles_in_r²SCAN+rVV10": {"lowest site": {"place": "the site above Hf", "nearest_neighbours_A": "1 Se at 2.79, 2 Se at 2.80, 1 Hf at 3.47", "height_over_the_clean_slab's_outermost_atom_A": 1.73, "most_displaced_atom_of_the_slab": "Hf, by 0.18 Å", "adatom's_Bader_charge_e": 0.95, "adatom's_Hirshfeld_moment_muB": 0.02, "cell's_moment_muB": 0.5, "atoms_around_the_adatom_A": "Pb 0.00 0.00 0.00; Se 0.00 -2.18 -1.75; Se 1.89 1.10 -1.75; Se -1.89 1.10 -1.75; Hf 0.00 0.01 -3.47; Se -3.75 -2.15 -1.71; Se 3.75 -2.15 -1.71; Se 0.00 4.34 -1.71"}}, "in_the_other_searches": {"rev-vdW-DF2": {"lowest site": {"place": "the site above Hf", "nearest_neighbours_A": "3 Se at 2.82, 1 Hf at 3.49", "size_of_the_adatom's_moment_muB": 0.02}, "saddle of the easiest hop": {"place": "0.8 Å from the site above a chalcogen of the lower plane", "nearest_neighbours_A": "2 Se at 2.75, 1 Se at 3.42, 1 Hf at 3.78", "size_of_the_adatom's_moment_muB": 0.0}}, "PBEsol": {"lowest site": {"place": "the site above Hf", "nearest_neighbours_A": "2 Se at 2.78, 1 Se at 2.79, 1 Hf at 3.42", "size_of_the_adatom's_moment_muB": 0.01}, "saddle of the easiest hop": {"place": "0.9 Å from the site above a chalcogen of the lower plane", "nearest_neighbours_A": "2 Se at 2.70, 1 Se at 3.40, 1 Hf at 3.63", "size_of_the_adatom's_moment_muB": 0.0}}}, "clean_surface": {"band_edges_on_a_Γ_centred_3x3_mesh_from_the_vacuum_eV": {"r²SCAN+rVV10": [-5.9, -4.94], "HSE06+D3(BJ)": [-6.1, -4.78]}, "the_same_at_the_k_points_of_the_adatom's_runs,_which_can_miss_the_edges": {"r²SCAN+rVV10": [-5.9, -4.95], "HSE06+D3(BJ)": [-6.1, -4.78]}}, "free_atom": {"moment_muB": {"r²SCAN+rVV10": 2.0, "rev-vdW-DF2": 2.0, "PBEsol": 2.0, "HSE06+D3(BJ)": 2.0}, "has_fractional_occupations_in": ["rev-vdW-DF2", "PBEsol"]}, "notes_on_the_results": {"doubts": ["In r²SCAN+rVV10 the lowest site has partly filled or nearly touching levels, so the energy and moment there may depend on the cell and the k-mesh, and no polaron was sought.", "For the lowest site, the program warned in HSE06+D3(BJ) of changed filling.", "For the lowest site, the program warned in HSE06+D3(BJ) of excitonic instability.", "For the lowest site, the program warned in HSE06+D3(BJ) that the state's uneven filling of the k-points may be an artefact of exact exchange.", "In HSE06+D3(BJ) the lowest site has partly filled or nearly touching levels, so the energy and moment there may depend on the cell and the k-mesh, and no polaron was sought."]}, "run_times": ["r²SCAN+rVV10 scan of a sheet's lattice constant in the DFT code (3 atoms): 20 s on 8 vCPUs (AMD EPYC).", "r²SCAN+rVV10 relaxation of a clean slab (48 atoms): 264 s on 16 vCPUs (AMD EPYC).", "search for sites and paths on the learned potential PET-MAD-S v1.6.0 (49 atoms): 58 s on 8 vCPUs (AMD EPYC).", "r²SCAN+rVV10 single points that steer the search in the DFT code, 8 runs (49 atoms): 14 to 33 s each on one H100.", "search for sites and paths on the learned potential PET-OMat-S v1.0.0, corrected to the DFT points so far, 17 runs (49 atoms): 58 to 6,882 s each on 8 vCPUs (AMD EPYC, Intel Xeon).", "r²SCAN+rVV10 points that settle a minimum, and its search for lower states, in the DFT code, 5 runs (49 atoms): 46 to 105 s each on one H100.", "r²SCAN+rVV10 points that settle a saddle, and its search for lower states, in the DFT code, 8 runs (49 atoms): 46 to 226 s each on one H100.", "r²SCAN+rVV10 single point of a clean slab, with the search for lower states, in the DFT code (48 atoms): 236 s on 16 vCPUs (AMD EPYC).", "r²SCAN+rVV10 states of a free atom in the DFT code (1 atoms): 122 s on 8 vCPUs (AMD EPYC).", "r²SCAN+rVV10 single point of a clean slab, for its band edges, in the DFT code (48 atoms): 9 s on one H200.", "rev-vdW-DF2 scan of a sheet's lattice constant in the DFT code (3 atoms): 25 s on 8 vCPUs (AMD EPYC).", "rev-vdW-DF2 relaxation of a clean slab, 2 runs (48 atoms): 17 to 152 s each on 16 vCPUs (AMD EPYC).", "rev-vdW-DF2 single point of a clean slab, with the search for lower states, in the DFT code (48 atoms): 123 s on 16 vCPUs (AMD EPYC).", "rev-vdW-DF2 states of a free atom in the DFT code (1 atoms): 44 s on 8 vCPUs (AMD EPYC).", "rev-vdW-DF2 points that settle a minimum, and its search for lower states, in the DFT code, 2 runs (49 atoms): 41 to 51 s each on one H100.", "rev-vdW-DF2 single points that steer the search in the DFT code, 5 runs (49 atoms): 20 to 28 s each on one H100.", "rev-vdW-DF2 points that settle a saddle, and its search for lower states, in the DFT code, 2 runs (49 atoms): 113 to 123 s each on one H100.", "PBEsol scan of a sheet's lattice constant in the DFT code (3 atoms): 18 s on 8 vCPUs (AMD EPYC).", "PBEsol relaxation of a clean slab, 2 runs (48 atoms): 10 to 121 s each on 16 vCPUs (AMD EPYC).", "PBEsol single point of a clean slab, with the search for lower states, in the DFT code (48 atoms): 105 s on 16 vCPUs (AMD EPYC).", "PBEsol states of a free atom in the DFT code (1 atoms): 67 s on 8 vCPUs (AMD EPYC).", "PBEsol points that settle a minimum, and its search for lower states, in the DFT code, 2 runs (49 atoms): 27 to 31 s each on one H100.", "PBEsol single points that steer the search in the DFT code, 4 runs (49 atoms): 16 to 29 s each on one H100.", "PBEsol points that settle a saddle, and its search for lower states, in the DFT code (49 atoms): 43 s on one H100.", "HSE06+D3(BJ) single point of a clean slab, with the search for lower states, in the DFT code (48 atoms): 45 s on one H200.", "HSE06+D3(BJ) states of a free atom in the DFT code (1 atoms): 391 s on 8 vCPUs (Intel Xeon).", "HSE06+D3(BJ) single point of a clean slab, for its band edges, in the DFT code (48 atoms): 15 s on one H200.", "HSE06+D3(BJ) single points, with the search for lower states, in the DFT code (49 atoms): 71 s on one H100."]}